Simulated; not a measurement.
{"formula": "K2Na4Be2O5", "space_group": "P4_2/mnm", "property": "point defect", "of": {"defect": "K vacancy"}, "method": {"name": "r²SCAN supercell at one k-point, searched from several starting structures in PBEsol, corrected for its size, and set against HSE06's band edges", "program": "VASP 6.6.1, with our DFT code for the band edges and the permittivity, and pydefect 0.10.1 for the correction", "known_error": "This sort of defect wasn't checked systematically, but donors' levels deeper than 0.1 eV were 0.4 eV from measured ones on average, and anion vacancies' 0.6 eV, and localised holes were up to 0.8 eV too deep; formation energies were 0.5 eV off for Schottky and Frenkel pairs, nearly all in halides, and a like calculation of neutral oxygen vacancies was 0.8 eV off."}, "notes": ["Charges from +1 to −1 were calculated, in a supercell of 104 atoms whose images lie 11.8 Å apart. There, at one mean-value k-point, away from Γ, VASP relaxed six defect structures with PBEsol, and then, with r²SCAN, the best at each charge that the defect held. A relaxation stops, often at its first step in the second functional, once it is predicted to gain under 4 meV more in the first or 8 meV in the second, and that gain is counted. One that runs out of steps may have up to 50 meV left. The size correction (after Kumagai and Oba) uses a static permittivity of 6.4 to 7.3 by axis.", "The remaining notes are on the crystal's structure and ground state.", "The gap in r²SCAN is typically 20 to 30% too narrow, by our tests."], "caution": "Some of these results are doubtful; see the notes after them.", "values": {"host_band_gap_eV": 4.14, "stable_charges": [0, -1], "further_charges_may_be_stable": true, "transition_levels": [{"charges": "0/-1", "above_valence_band_eV": 1.4, "below_conduction_band_eV": 2.74, "kind": "hole localised at the defect"}], "formation_energy_with_fermi_level_at_valence_band_top_eV": {"0": 0.87, "-1": 2.27}, "formation_energy_with_fermi_level_in_mid_gap_eV": 0.2, "growth_for_these_energies": {"favours_the_defect": "most", "chemical_potentials_from_elements_at_0_K_eV": {"K": -1.61}, "in_equilibrium_with": ["O₂ gas at 1000 K and 1 bar", "solid Na₂BeO₂ from the Materials Project"]}, "opposite_growth": {"chemical_potentials_from_elements_at_0_K_eV": {"K": 0.0}, "in_equilibrium_with": ["elemental K"], "adds_to_formation_energy_eV": 1.61}, "unpaired_electrons": {"0": 1, "-1": 0}, "capture_of_a_carrier": {"charge_before": 0, "captures": "electron", "zero_phonon_line_eV": 2.74, "relaxation_energy_eV": 1.02, "mean_phonon_energy_meV": 73, "huang_rhys_factor": 13.9, "classical_barrier_to_nonradiative_capture_eV": 0.73, "emission_peak_if_radiative_eV": 1.72, "emission_width_at_300_K_eV": 0.68}}, "structure": {"cell": {"a": 5.923, "c": 9.948}, "sites": [["K", "4f", 0.32, 0.32, 0], ["Na", "4d", 0, 0.5, 0.25], ["Na", "4e", 0, 0, 0.2256], ["Be", "4g", 0.1873, 0.8127, 0], ["O", "2a", 0, 0, 0], ["O", "8j", 0.2257, 0.2257, 0.3619]], "relaxed_in": "r²SCAN", "starting_structure": "a calculated one from the Materials Project"}, "ground_state": {"method": "r²SCAN", "program": "our DFT code", "energy_above_hull_meV_per_atom": 0, "magnetic_order": "none"}, "notes_on_the_results": {"notes": ["Aligned by the mean electrostatic potential, HSE06's valence-band top lies 0.80 eV below r²SCAN's, and its conduction-band bottom 0.18 eV above r²SCAN's, whose gap is 3.17 eV with the supercell's settings. Unless it is said below, a deep level stays put while those edges move, so its depth changes by that edge's shift.", "At the level (0/−1) the hole is localised on a pair of O that were 2.65 Å apart. Its energy is taken from the orbital that it empties, in the distorted cell with that orbital filled, since r²SCAN would spread it out, and moves with the valence-band top from r²SCAN to HSE06. It isn't known whether the defect can turn positive, since no starting structure put a second hole into the first one's distortion.", "At a charge of −1, its 5 nearest O (at first 2.68 to 2.78 Å away) move about 0.1 Å outwards, its nearest K (at first 3.01 Å away) moves about 0.25 Å inwards, its 4 nearest Be (at first 3.02 to 3.11 Å away) move by under 0.05 Å on average, and its 2 nearest Na (at first 3.12 Å away) move about 0.1 Å inwards. At a charge of 0 the defect has the localised hole. It is shared by two O, which close from 2.65 to 2.43 Å and hold 54% and 31% of its orbital.", "At a charge of 0 the defect can capture an electron from the conduction-band bottom, which frees 2.74 eV. The atoms then move, by 2.0 amu^½ Å in mass-weighted distance, and give 1.02 eV to phonons, so the emission peaks at 1.72 eV. Of that relaxation, 0.38 eV is the correction for the cell's size, mostly for the ions' polarisation beyond it. The motion and its forces are only those within the cell. By the forces that set off that motion, the phonons' mean energy is 73 meV, and so the Huang–Rhys factor is 14. That makes the band 0.64 eV wide at half its height in the cold, and 0.68 eV at 300 K. The two states' parabolas cross 0.73 eV up, which is the classical barrier to capture without light. Any error in HSE06's gap passes into these energies. Stiff modes rule the phonons' mean energy, so the Huang–Rhys factor is a lower bound. In our tests in GaN, this method's emission peaks were 0.15 to 0.9 eV too low.", "By this method a hole also traps itself in the perfect crystal, by 0.70 eV, so no more than the rest of its depth binds it to the defect.", "O₂ is taken as no richer than at 1000 K and 1 bar, and all else is at 0 K. With the Fermi level less than 1.87 eV below the conduction-band bottom its energy is below zero, so it would form until it had pushed the Fermi level back.", "HSE06 often makes so wide a gap too narrow, by a few tenths of an eV or, in the widest, by over 2 eV, so levels may lie further from one edge or both than is given, and one just inside the true gap may be missed. The edges' error also passes into the formation energies of charged states, and of those with a shallow or localised carrier."]}, "run_times": {"this_property": ["Our DFT code, r²SCAN single point (26 atoms, 36 k-points): 16 s on 4 vCPUs (Intel Xeon).", "Our DFT code, HSE06 single point with band energies (26 atoms, 18 k-points, bands at 1 k-point): 33 s on 16 vCPUs (AMD EPYC).", "Our DFT code, r²SCAN single point with band energies (26 atoms, 75 k-points, bands at 4 k-points): 12 s on 4 vCPUs (Intel Xeon).", "Our DFT code, r²SCAN DFPT Γ-point phonons, permittivity and Born charges with their ground state (26 atoms, 36 k-points, further k-points of its own for the field's response): 37 s on 16 vCPUs (AMD EPYC).", "pydefect, finite-size charge corrections, 14 runs: 2 to 4 s each on 4 vCPUs (AMD EPYC), summing to 42 s.", "Its runs, timed or not, include those on the perfect crystal, and any on an element, but not those behind its hull of competing phases."]}}